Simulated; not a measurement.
{"material": "amorphous Al₀.₈Ta₀.₂O₁.₀₃N₀.₄₄ on 4H-SiC", "family": "amorphous insulators on GaN and silicon carbide", "design": {"channel": "4H-SiC", "host": "Al", "guest": "Ta", "share": 0.2, "nitrogen": 0.3}, "what": "one periodic stack of amorphous Al₀.₈Ta₀.₂O₁.₀₃N₀.₄₄ and 4H-SiC(0001), with two interfaces", "formula": "Al36Ta9C120H24N23O54Si120", "method": "Quenched from the melt with the learned potential PET-MAD, and partly relaxed in r²SCAN with the channel's inner planes held. The barriers use this stack's line-up, HSE06 edges for the channel, and dielectric-dependent PBE0 edges for the vibrating glass. The channel is two mirrored halves, whose backs are capped with hydrogen and face each other across a gap.", "check_against_measurements": {"summary": "Barriers for holes were compared with 18 photoemission values from three groups, mostly of simple oxides on GaN. A change of insulator within one group's values was 0.63 eV off, against 1.03 eV for predicting no change, but among the metal oxides alone it was hardly better than predicting no change. Barriers for electrons failed the same check (1.6 eV off, no better than no change), and oxynitrides, the interface's own dipole and the other properties are unchecked.", "properties": {"barrier for holes": {"bar": "missed, with an error in a change of 0.63 eV, where 0.5 was allowed and predicting no change gives 1.03", "least_change_taken_as_resolved": "0.65 eV"}}, "failed": {"barrier for electrons": "an error in a change of 1.63 eV, against a bar of 0.50 and 1.60 for predicting no change"}}, "known_limit": "Against 12 measured cases on GaN and SiC, ten of this method's conduction edges were within about 0.8 eV, as often high as low. MgO's was about 3 eV too low, and that of an oxide of Al and Ti 1.5 eV too high. So a change in the barrier for electrons between insulators was no better than predicting none.", "caveats": ["By our own rule, a cell is partly crystallised if its cations' strongest Bragg peak is over half a perfect crystal's. Glassy ones have 0.15 to 0.4 of it, and some lie between.", "The hybrid's gaps of these glasses can miss those of real films by about 2 eV either way. Silica's is 9.9 eV against a measured 8.9 (Afanas'ev and Stesmans, 2000), and MgO's barriers on GaN are 2.3 eV for holes and 0.1 for electrons, against a measured 1.2 and 2.8 (Supardan and colleagues, 2019)."], "against_photoemission": "This very pair wasn't compared. In the check's Al₂O₃ on 4H-SiC, the insulator's conduction edge over the channel's valence edge is 0.82 eV below one group's measured value, and the barrier for holes is 0.71 eV above one group's measured value. Nitrogen moves the valence edge, and this design may miss by another amount.", "quench_ps": 13.8, "partly_crystallised": false, "strongest_bragg_peak_of_the_cations": 0.332, "barriers_ev": {"electrons": 0.78, "holes": 1.188}, "r2scan_gap_at_one_k_point_ev": 2.611, "largest_force_left_ev_angstrom": 0.304, "structure_from_learned_potential": {"lattice_angstrom": [[9.228, 5.328, 0.0], [-9.228, 5.328, 0.0], [0.0, 0.0, 44.914]], "sites_fractional": [["Si", 0.0053, 0.5067, 0.6094], ["Si", 0.1649, 0.8366, 0.6104], ["Si", 0.9965, 0.0057, 0.6096], ["Si", 0.1695, 0.3377, 0.61], ["Si", 0.3352, 0.6702, 0.6105], ["Si", 0.3335, 0.1666, 0.6105], ["Si", 0.4979, 0.5026, 0.6105], ["Si", 0.6652, 0.8409, 0.609], ["Si", 0.5014, 0.0072, 0.613], ["Si", 0.6689, 0.3357, 0.6093], ["Si", 0.8319, 0.6724, 0.6114], ["Si", 0.8343, 0.1756, 0.6101], ["C", 0.1693, 0.6732, 0.5962], ["C", 0.3334, 0.0012, 0.5968], ["C", 0.1675, 0.1678, 0.5963], ["C", 0.3345, 0.5037, 0.5952], ["C", 0.4995, 0.8397, 0.5968], ["C", 0.5001, 0.3348, 0.5969], ["C", 0.6668, 0.6717, 0.5969], ["C", 0.8327, 0.0065, 0.5956], ["C", 0.6668, 0.1701, 0.5958], ["C", 0.8352, 0.5064, 0.5968], ["C", 0.998, 0.8371, 0.5966], ["C", 0.0016, 0.3386, 0.5958], ["Si", 0.1674, 0.6679, 0.5541], ["Si", 0.3336, 0.9999, 0.5545], ["Si", 0.167, 0.1666, 0.5542], ["Si", 0.3335, 0.5005, 0.554], ["Si", 0.4998, 0.8347, 0.5545], ["Si", 0.4993, 0.333, 0.5544], ["Si", 0.6668, 0.6675, 0.5544], ["Si", 0.8333, 0.0014, 0.5539], ["Si", 0.6665, 0.1668, 0.5542], ["Si", 0.8337, 0.5013, 0.5543], ["Si", 0.9994, 0.8337, 0.5543], ["Si", 0.0001, 0.3343, 0.5541], ["C", 0.1667, 0.5, 0.5402], ["C", 0.3333, 0.8333, 0.5402], ["C", 0.1667, 1.0, 0.5402], ["C", 0.3333, 0.3333, 0.5402], ["C", 0.5, 0.6667, 0.5402], ["C", 0.5, 0.1667, 0.5402], ["C", 0.6667, 0.5, 0.5402], ["C", 0.8333, 0.8333, 0.5402], ["C", 0.6667, 1.0, 0.5402], ["C", 0.8333, 0.3333, 0.5402], ["C", 0.0, 0.6667, 0.5402], ["C", 0.0, 0.1667, 0.5402], ["Si", 0.1667, 0.5, 0.498], ["Si", 0.3333, 0.8333, 0.498], ["Si", 0.1667, 1.0, 0.498], ["Si", 0.3333, 0.3333, 0.498], ["Si", 0.5, 0.6667, 0.498], ["Si", 0.5, 0.1667, 0.498], ["Si", 0.6667, 0.5, 0.498], ["Si", 0.8333, 0.8333, 0.498], ["Si", 0.6667, 1.0, 0.498], ["Si", 0.8333, 0.3333, 0.498], ["Si", 0.0, 0.6667, 0.498], ["Si", 0.0, 0.1667, 0.498], ["C", 0.1667, 0.6667, 0.484], ["C", 0.3333, 0.0, 0.484], ["C", 0.1667, 0.1667, 0.484], ["C", 0.3333, 0.5, 0.484], ["C", 0.5, 0.8333, 0.484], ["C", 0.5, 0.3333, 0.484], ["C", 0.6667, 0.6667, 0.484], ["C", 0.8333, 0.0, 0.484], ["C", 0.6667, 0.1667, 0.484], ["C", 0.8333, 0.5, 0.484], ["C", 0.0, 0.8333, 0.484], ["C", 0.0, 0.3333, 0.484], ["Si", 0.1667, 0.6667, 0.442], ["Si", 0.3333, 0.0, 0.442], ["Si", 0.1667, 0.1667, 0.442], ["Si", 0.3333, 0.5, 0.442], ["Si", 0.5, 0.8333, 0.442], ["Si", 0.5, 0.3333, 0.442], ["Si", 0.6667, 0.6667, 0.442], ["Si", 0.8333, 0.0, 0.442], ["Si", 0.6667, 0.1667, 0.442], ["Si", 0.8333, 0.5, 0.442], ["Si", 0.0, 0.8333, 0.442], ["Si", 0.0, 0.3333, 0.442], ["C", 1.0, 0.5, 0.4281], ["C", 0.1667, 0.8333, 0.4281], ["C", 0.0, 0.0, 0.4281], ["C", 0.1667, 0.3333, 0.4281], ["C", 0.3333, 0.6667, 0.4281], ["C", 0.3333, 0.1667, 0.4281], ["C", 0.5, 0.5, 0.4281], ["C", 0.6667, 0.8333, 0.4281], ["C", 0.5, 1.0, 0.4281], ["C", 0.6667, 0.3333, 0.4281], ["C", 0.8333, 0.6667, 0.4281], ["C", 0.8333, 0.1667, 0.4281], ["Si", 1.0, 0.5, 0.3859], ["Si", 0.1667, 0.8333, 0.3859], ["Si", 0.0, 0.0, 0.3859], ["Si", 0.1667, 0.3333, 0.3859], ["Si", 0.3333, 0.6667, 0.3859], ["Si", 0.3333, 0.1667, 0.3859], ["Si", 0.5, 0.5, 0.3859], ["Si", 0.6667, 0.8333, 0.3859], ["Si", 0.5, 1.0, 0.3859], ["Si", 0.6667, 0.3333, 0.3859], ["Si", 0.8333, 0.6667, 0.3859], ["Si", 0.8333, 0.1667, 0.3859], ["C", 0.1667, 0.6667, 0.3719], ["C", 0.3333, 0.0, 0.3719], ["C", 0.1667, 0.1667, 0.3719], ["C", 0.3333, 0.5, 0.3719], ["C", 0.5, 0.8333, 0.3719], ["C", 0.5, 0.3333, 0.3719], ["C", 0.6667, 0.6667, 0.3719], ["C", 0.8333, 0.0, 0.3719], ["C", 0.6667, 0.1667, 0.3719], ["C", 0.8333, 0.5, 0.3719], ["C", 0.0, 0.8333, 0.3719], ["C", 0.0, 0.3333, 0.3719], ["H", 0.1667, 0.6667, 0.348], ["H", 0.3333, 0.0, 0.348], ["H", 0.1667, 0.1667, 0.348], ["H", 0.3333, 0.5, 0.348], ["H", 0.5, 0.8333, 0.348], ["H", 0.5, 0.3333, 0.348], ["H", 0.6667, 0.6667, 0.348], ["H", 0.8333, 0.0, 0.348], ["H", 0.6667, 0.1667, 0.348], ["H", 0.8333, 0.5, 0.348], ["H", 0.0, 0.8333, 0.348], ["H", 0.0, 0.3333, 0.348], ["Si", 0.0009, 0.5055, 0.9989], ["Si", 0.1637, 0.836, 0.0008], ["Si", 0.9981, 0.0019, 0.9992], ["Si", 0.1707, 0.3394, 0.9979], ["Si", 0.3355, 0.6727, 0.001], ["Si", 0.3328, 0.1675, 0.9998], ["Si", 0.4992, 0.4984, 0.9987], ["Si", 0.6703, 0.8375, 0.9997], ["Si", 0.5042, 0.0064, 0.0014], ["Si", 0.6663, 0.3344, 0.999], ["Si", 0.8315, 0.6669, 0.0004], ["Si", 0.835, 0.1694, 0.0004], ["C", 0.1667, 0.6702, 0.0139], ["C", 0.3331, 0.0019, 0.0137], ["C", 0.1668, 0.1702, 0.0125], ["C", 0.3349, 0.5029, 0.013], ["C", 0.5025, 0.8378, 0.0146], ["C", 0.4988, 0.3332, 0.0137], ["C", 0.6646, 0.6661, 0.0131], ["C", 0.8355, 0.0033, 0.0146], ["C", 0.6696, 0.1712, 0.0144], ["C", 0.8334, 0.5013, 0.0139], ["C", 0.9975, 0.8354, 0.0141], ["C", 0.0038, 0.3384, 0.0126], ["Si", 0.1663, 0.6671, 0.0561], ["Si", 0.3332, 0.0004, 0.0562], ["Si", 0.1665, 0.1677, 0.0555], ["Si", 0.3337, 0.5001, 0.0557], ["Si", 0.5008, 0.8342, 0.0563], ["Si", 0.4999, 0.3334, 0.0558], ["Si", 0.6659, 0.6661, 0.0557], ["Si", 0.8337, 0.0004, 0.0561], ["Si", 0.6674, 0.1676, 0.0562], ["Si", 0.8333, 0.4999, 0.0558], ["Si", 0.9991, 0.8335, 0.0562], ["Si", 0.0011, 0.3344, 0.0555], ["C", 0.1667, 0.5, 0.07], ["C", 0.3333, 0.8333, 0.07], ["C", 0.1667, 1.0, 0.07], ["C", 0.3333, 0.3333, 0.07], ["C", 0.5, 0.6667, 0.07], ["C", 0.5, 0.1667, 0.07], ["C", 0.6667, 0.5, 0.07], ["C", 0.8333, 0.8333, 0.07], ["C", 0.6667, 1.0, 0.07], ["C", 0.8333, 0.3333, 0.07], ["C", 0.0, 0.6667, 0.07], ["C", 0.0, 0.1667, 0.07], ["Si", 0.1667, 0.5, 0.1121], ["Si", 0.3333, 0.8333, 0.1121], ["Si", 0.1667, 1.0, 0.1121], ["Si", 0.3333, 0.3333, 0.1121], ["Si", 0.5, 0.6667, 0.1121], ["Si", 0.5, 0.1667, 0.1121], ["Si", 0.6667, 0.5, 0.1121], ["Si", 0.8333, 0.8333, 0.1121], ["Si", 0.6667, 1.0, 0.1121], ["Si", 0.8333, 0.3333, 0.1121], ["Si", 0.0, 0.6667, 0.1121], ["Si", 0.0, 0.1667, 0.1121], ["C", 0.1667, 0.6667, 0.1262], ["C", 0.3333, 0.0, 0.1262], ["C", 0.1667, 0.1667, 0.1262], ["C", 0.3333, 0.5, 0.1262], ["C", 0.5, 0.8333, 0.1262], ["C", 0.5, 0.3333, 0.1262], ["C", 0.6667, 0.6667, 0.1262], ["C", 0.8333, 0.0, 0.1262], ["C", 0.6667, 0.1667, 0.1262], ["C", 0.8333, 0.5, 0.1262], ["C", 0.0, 0.8333, 0.1262], ["C", 0.0, 0.3333, 0.1262], ["Si", 0.1667, 0.6667, 0.1682], ["Si", 0.3333, 0.0, 0.1682], ["Si", 0.1667, 0.1667, 0.1682], ["Si", 0.3333, 0.5, 0.1682], ["Si", 0.5, 0.8333, 0.1682], ["Si", 0.5, 0.3333, 0.1682], ["Si", 0.6667, 0.6667, 0.1682], ["Si", 0.8333, 0.0, 0.1682], ["Si", 0.6667, 0.1667, 0.1682], ["Si", 0.8333, 0.5, 0.1682], ["Si", 0.0, 0.8333, 0.1682], ["Si", 0.0, 0.3333, 0.1682], ["C", 1.0, 0.5, 0.1821], ["C", 0.1667, 0.8333, 0.1821], ["C", 0.0, 0.0, 0.1821], ["C", 0.1667, 0.3333, 0.1821], ["C", 0.3333, 0.6667, 0.1821], ["C", 0.3333, 0.1667, 0.1821], ["C", 0.5, 0.5, 0.1821], ["C", 0.6667, 0.8333, 0.1821], ["C", 0.5, 1.0, 0.1821], ["C", 0.6667, 0.3333, 0.1821], ["C", 0.8333, 0.6667, 0.1821], ["C", 0.8333, 0.1667, 0.1821], ["Si", 1.0, 0.5, 0.2242], ["Si", 0.1667, 0.8333, 0.2242], ["Si", 0.0, 0.0, 0.2242], ["Si", 0.1667, 0.3333, 0.2242], ["Si", 0.3333, 0.6667, 0.2242], ["Si", 0.3333, 0.1667, 0.2242], ["Si", 0.5, 0.5, 0.2242], ["Si", 0.6667, 0.8333, 0.2242], ["Si", 0.5, 1.0, 0.2242], ["Si", 0.6667, 0.3333, 0.2242], ["Si", 0.8333, 0.6667, 0.2242], ["Si", 0.8333, 0.1667, 0.2242], ["C", 0.1667, 0.6667, 0.2383], ["C", 0.3333, 0.0, 0.2383], ["C", 0.1667, 0.1667, 0.2383], ["C", 0.3333, 0.5, 0.2383], ["C", 0.5, 0.8333, 0.2383], ["C", 0.5, 0.3333, 0.2383], ["C", 0.6667, 0.6667, 0.2383], ["C", 0.8333, 0.0, 0.2383], ["C", 0.6667, 0.1667, 0.2383], ["C", 0.8333, 0.5, 0.2383], ["C", 0.0, 0.8333, 0.2383], ["C", 0.0, 0.3333, 0.2383], ["H", 0.1667, 0.6667, 0.2621], ["H", 0.3333, 0.0, 0.2621], ["H", 0.1667, 0.1667, 0.2621], ["H", 0.3333, 0.5, 0.2621], ["H", 0.5, 0.8333, 0.2621], ["H", 0.5, 0.3333, 0.2621], ["H", 0.6667, 0.6667, 0.2621], ["H", 0.8333, 0.0, 0.2621], ["H", 0.6667, 0.1667, 0.2621], ["H", 0.8333, 0.5, 0.2621], ["H", 0.0, 0.8333, 0.2621], ["H", 0.0, 0.3333, 0.2621], ["O", 0.1568, 0.0278, 0.6996], ["N", 0.6739, 0.8534, 0.962], ["N", 0.6196, 0.5898, 0.7092], ["O", 0.2964, 0.5067, 0.7002], ["Ta", 0.2063, 0.9245, 0.7263], ["N", 0.6833, 0.6573, 0.908], ["Al", 0.8758, 0.6152, 0.7373], ["Al", 0.1514, 0.0046, 0.6618], ["O", 0.16, 0.4466, 0.8586], ["O", 0.4912, 0.3114, 0.9164], ["O", 0.6929, 0.1992, 0.9153], ["N", 0.8367, 0.1808, 0.6489], ["N", 0.2759, 0.8135, 0.8649], ["O", 0.7344, 0.6345, 0.8109], ["Al", 0.7762, 0.5692, 0.8837], ["O", 0.1883, 0.1263, 0.9158], ["Al", 0.0105, 0.1964, 0.6639], ["Al", 0.0975, 0.0749, 0.7818], ["N", 0.5159, 0.299, 0.6955], ["N", 0.99, 0.0101, 0.6493], ["O", 0.0853, 0.7971, 0.9128], ["O", 0.9856, 0.6626, 0.7723], ["O", 0.8071, 0.405, 0.8125], ["Al", 0.3022, 0.5454, 0.8848], ["Al", 0.588, 0.6348, 0.8365], ["O", 0.4931, 0.7211, 0.7446], ["O", 0.1996, 0.0202, 0.76], ["Al", 0.3295, 0.8253, 0.9029], ["Al", 0.3422, 0.7389, 0.8371], ["Ta", 0.7105, 0.2971, 0.7756], ["O", 0.1712, 0.6334, 0.8159], ["N", 0.8273, 0.4708, 0.6922], ["O", 0.5372, 0.3211, 0.8002], ["Al", 0.6699, 0.0132, 0.6668], ["N", 0.4933, 0.5026, 0.6483], ["O", 0.828, 0.6553, 0.9633], ["Al", 0.5517, 0.4061, 0.7302], ["O", 0.8224, 0.5135, 0.9184], ["O", 0.6774, 0.8618, 0.6463], ["Al", 0.4538, 0.1208, 0.677], ["Ta", 0.8501, 0.1323, 0.7316], ["O", 0.8403, 0.1682, 0.9637], ["N", 0.2001, 0.2585, 0.7987], ["O", 0.5097, 0.0078, 0.9645], ["O", 0.3642, 0.9977, 0.9199], ["O", 0.9901, 0.2165, 0.7015], ["O", 0.5566, 0.0939, 0.7692], ["Al", 0.3278, 0.3102, 0.9373], ["N", 0.8637, 0.2787, 0.7574], ["N", 0.4677, 0.6807, 0.8631], ["O", 0.9744, 0.333, 0.9182], ["O", 0.5027, 0.8418, 0.9129], ["Al", 0.1433, 0.2913, 0.836], ["N", 0.6111, 0.4799, 0.8592], ["Al", 0.9843, 0.6686, 0.9423], ["O", 0.1929, 0.3588, 0.9598], ["Al", 0.093, 0.7806, 0.8716], ["Al", 0.1281, 0.4707, 0.9383], ["O", 0.3352, 0.658, 0.6462], ["O", 0.6765, 0.3393, 0.6459], ["Ta", 0.4969, 0.8958, 0.7678], ["Al", 0.836, 0.1921, 0.8964], ["O", 0.8064, 0.0111, 0.9068], ["O", 0.3237, 0.1375, 0.6479], ["O", 0.3466, 0.6898, 0.9648], ["Al", 0.8365, 0.0097, 0.9473], ["O", 0.7708, 0.9036, 0.6992], ["Ta", 0.339, 0.5279, 0.7395], ["O", 0.4079, 0.3981, 0.7529], ["O", 0.1424, 0.8373, 0.9642], ["N", 0.6638, 0.3328, 0.961], ["N", 0.714, 0.4366, 0.7504], ["N", 0.1749, 0.4993, 0.7605], ["N", 0.5173, 0.025, 0.6509], ["O", 0.0084, 0.3266, 0.8137], ["O", 0.7487, 0.8271, 0.8537], ["O", 0.1441, 0.8408, 0.6477], ["Al", 0.6871, 0.7736, 0.7298], ["O", 0.3233, 0.1593, 0.9624], ["Al", 0.8809, 0.7511, 0.7877], ["Ta", 0.6458, 0.7965, 0.8919], ["O", 0.3433, 0.4289, 0.9055], ["Al", 0.829, 0.3518, 0.9395], ["Al", 0.2, 0.9812, 0.9352], ["O", 0.4699, 0.8364, 0.8063], ["Al", 0.9333, 0.9455, 0.8414], ["N", 0.9685, 0.9262, 0.8038], ["Al", 0.3242, 0.5014, 0.6619], ["Al", 0.8205, 0.8515, 0.6656], ["Al", 0.6745, 0.4551, 0.8233], ["Al", 0.5071, 0.8439, 0.9521], ["O", 0.0624, 0.9279, 0.865], ["N", 0.9388, 0.601, 0.8607], ["N", 0.8295, 0.6832, 0.6523], ["Al", 0.447, 0.3706, 0.8817], ["O", 0.4966, 0.4766, 0.9616], ["O", 0.8575, 0.2918, 0.8638], ["Ta", 0.98, 0.4555, 0.8424], ["N", 0.0431, 0.7343, 0.7123], ["O", 0.6953, 0.9488, 0.7507], ["O", 0.2909, 0.2596, 0.8593], ["Ta", 0.6271, 0.4859, 0.6754], ["Al", 0.7787, 0.2948, 0.6735], ["Al", 0.1457, 0.6472, 0.7775], ["O", 0.0165, 0.5269, 0.6459], ["O", 0.9879, 0.0021, 0.9625], ["Al", 0.1477, 0.1099, 0.8779], ["O", 0.0128, 0.1294, 0.8566], ["N", 0.1722, 0.3369, 0.6473], ["Al", 0.0661, 0.3123, 0.778], ["N", 0.0036, 0.5145, 0.9602], ["O", 0.3825, 0.9901, 0.7069], ["O", 0.0056, 0.1397, 0.7572], ["O", 0.8179, 0.7456, 0.75], ["O", 0.4508, 0.5338, 0.8105], ["Al", 0.6618, 0.5029, 0.9411], ["Ta", 0.9718, 0.637, 0.6738], ["Al", 0.3968, 0.3663, 0.7945], ["O", 0.2307, 0.6144, 0.912], ["O", 0.7078, 0.1362, 0.6992], ["O", 0.2922, 0.81, 0.7581], ["Al", 0.5305, 0.1651, 0.9348]]}, "structure_after_r2scan": {"lattice_angstrom": [[9.228, 5.328, 0.0], [-9.228, 5.328, 0.0], [0.0, 0.0, 44.914]], "sites_fractional": [["Si", 0.0045, 0.5034, 0.6089], ["Si", 0.1634, 0.8329, 0.61], ["Si", 0.9955, 0.0022, 0.6099], ["Si", 0.1663, 0.334, 0.61], ["Si", 0.3344, 0.6672, 0.6108], ["Si", 0.3325, 0.1635, 0.6102], ["Si", 0.4957, 0.498, 0.6103], ["Si", 0.6643, 0.8378, 0.6096], ["Si", 0.4993, 0.0048, 0.6123], ["Si", 0.6696, 0.3347, 0.6091], ["Si", 0.8305, 0.6674, 0.6111], ["Si", 0.8317, 0.1735, 0.6108], ["C", 0.1691, 0.6705, 0.5962], ["C", 0.3315, 0.9984, 0.5965], ["C", 0.1663, 0.1654, 0.5964], ["C", 0.3328, 0.5006, 0.5955], ["C", 0.4991, 0.8369, 0.5971], ["C", 0.4995, 0.3322, 0.5969], ["C", 0.6649, 0.6685, 0.5975], ["C", 0.8314, 0.0037, 0.5962], ["C", 0.6653, 0.1681, 0.5958], ["C", 0.8352, 0.5041, 0.5964], ["C", 0.9963, 0.8339, 0.5967], ["C", 0.9995, 0.3352, 0.5958], ["Si", 0.1677, 0.6676, 0.5541], ["Si", 0.3333, 0.9993, 0.5543], ["Si", 0.1666, 0.1661, 0.5543], ["Si", 0.3331, 0.4999, 0.5541], ["Si", 0.4998, 0.8342, 0.5546], ["Si", 0.4991, 0.3324, 0.5543], ["Si", 0.6665, 0.6671, 0.5545], ["Si", 0.8331, 0.001, 0.5541], ["Si", 0.6664, 0.1666, 0.5542], ["Si", 0.8339, 0.5011, 0.5541], ["Si", 0.999, 0.8331, 0.5543], ["Si", 0.9996, 0.3335, 0.5541], ["C", 0.1667, 0.5, 0.5402], ["C", 0.3333, 0.8333, 0.5402], ["C", 0.1667, 1.0, 0.5402], ["C", 0.3333, 0.3333, 0.5402], ["C", 0.5, 0.6667, 0.5402], ["C", 0.5, 0.1667, 0.5402], ["C", 0.6667, 0.5, 0.5402], ["C", 0.8333, 0.8333, 0.5402], ["C", 0.6667, 1.0, 0.5402], ["C", 0.8333, 0.3333, 0.5402], ["C", 0.0, 0.6667, 0.5402], ["C", 0.0, 0.1667, 0.5402], ["Si", 0.1667, 0.5, 0.498], ["Si", 0.3333, 0.8333, 0.498], ["Si", 0.1667, 1.0, 0.498], ["Si", 0.3333, 0.3333, 0.498], ["Si", 0.5, 0.6667, 0.498], ["Si", 0.5, 0.1667, 0.498], ["Si", 0.6667, 0.5, 0.498], ["Si", 0.8333, 0.8333, 0.498], ["Si", 0.6667, 1.0, 0.498], ["Si", 0.8333, 0.3333, 0.498], ["Si", 0.0, 0.6667, 0.498], ["Si", 0.0, 0.1667, 0.498], ["C", 0.1667, 0.6667, 0.484], ["C", 0.3333, 0.0, 0.484], ["C", 0.1667, 0.1667, 0.484], ["C", 0.3333, 0.5, 0.484], ["C", 0.5, 0.8333, 0.484], ["C", 0.5, 0.3333, 0.484], ["C", 0.6667, 0.6667, 0.484], ["C", 0.8333, 0.0, 0.484], ["C", 0.6667, 0.1667, 0.484], ["C", 0.8333, 0.5, 0.484], ["C", 0.0, 0.8333, 0.484], ["C", 0.0, 0.3333, 0.484], ["Si", 0.1667, 0.6667, 0.442], ["Si", 0.3333, 0.0, 0.442], ["Si", 0.1667, 0.1667, 0.442], ["Si", 0.3333, 0.5, 0.442], ["Si", 0.5, 0.8333, 0.442], ["Si", 0.5, 0.3333, 0.442], ["Si", 0.6667, 0.6667, 0.442], ["Si", 0.8333, 0.0, 0.442], ["Si", 0.6667, 0.1667, 0.442], ["Si", 0.8333, 0.5, 0.442], ["Si", 0.0, 0.8333, 0.442], ["Si", 0.0, 0.3333, 0.442], ["C", 1.0, 0.5, 0.4281], ["C", 0.1667, 0.8333, 0.4281], ["C", 0.0, 0.0, 0.4281], ["C", 0.1667, 0.3333, 0.4281], ["C", 0.3333, 0.6667, 0.4281], ["C", 0.3333, 0.1667, 0.4281], ["C", 0.5, 0.5, 0.4281], ["C", 0.6667, 0.8333, 0.4281], ["C", 0.5, 1.0, 0.4281], ["C", 0.6667, 0.3333, 0.4281], ["C", 0.8333, 0.6667, 0.4281], ["C", 0.8333, 0.1667, 0.4281], ["Si", 1.0, 0.5, 0.3859], ["Si", 0.1667, 0.8333, 0.3859], ["Si", 0.0, 0.0, 0.3859], ["Si", 0.1667, 0.3333, 0.3859], ["Si", 0.3333, 0.6667, 0.3859], ["Si", 0.3333, 0.1667, 0.3859], ["Si", 0.5, 0.5, 0.3859], ["Si", 0.6667, 0.8333, 0.3859], ["Si", 0.5, 1.0, 0.3859], ["Si", 0.6667, 0.3333, 0.3859], ["Si", 0.8333, 0.6667, 0.3859], ["Si", 0.8333, 0.1667, 0.3859], ["C", 0.1667, 0.6667, 0.3719], ["C", 0.3333, 0.0, 0.3719], ["C", 0.1667, 0.1667, 0.3719], ["C", 0.3333, 0.5, 0.3719], ["C", 0.5, 0.8333, 0.3719], ["C", 0.5, 0.3333, 0.3719], ["C", 0.6667, 0.6667, 0.3719], ["C", 0.8333, 0.0, 0.3719], ["C", 0.6667, 0.1667, 0.3719], ["C", 0.8333, 0.5, 0.3719], ["C", 0.0, 0.8333, 0.3719], ["C", 0.0, 0.3333, 0.3719], ["H", 0.1667, 0.6667, 0.348], ["H", 0.3333, 0.0, 0.348], ["H", 0.1667, 0.1667, 0.348], ["H", 0.3333, 0.5, 0.348], ["H", 0.5, 0.8333, 0.348], ["H", 0.5, 0.3333, 0.348], ["H", 0.6667, 0.6667, 0.348], ["H", 0.8333, 0.0, 0.348], ["H", 0.6667, 0.1667, 0.348], ["H", 0.8333, 0.5, 0.348], ["H", 0.0, 0.8333, 0.348], ["H", 0.0, 0.3333, 0.348], ["Si", 0.0013, 0.4985, 0.9992], ["Si", 0.1628, 0.8307, 0.0008], ["Si", 0.9978, 0.9983, 0.9996], ["Si", 0.1711, 0.3334, 0.9981], ["Si", 0.3354, 0.6694, 0.0007], ["Si", 0.3326, 0.1618, 1.0], ["Si", 0.4995, 0.493, 0.9984], ["Si", 0.6698, 0.8324, 0.9999], ["Si", 0.504, 0.0011, 0.0015], ["Si", 0.6659, 0.3287, 0.9992], ["Si", 0.8328, 0.6624, 0.0003], ["Si", 0.834, 0.1641, 0.0008], ["C", 0.1663, 0.6657, 0.0139], ["C", 0.3328, 0.9968, 0.0136], ["C", 0.1674, 0.1658, 0.0127], ["C", 0.3354, 0.4995, 0.0126], ["C", 0.5023, 0.8334, 0.0148], ["C", 0.4987, 0.3288, 0.0138], ["C", 0.6654, 0.6617, 0.0129], ["C", 0.8346, 0.999, 0.0149], ["C", 0.6689, 0.1663, 0.0147], ["C", 0.8339, 0.4969, 0.0139], ["C", 0.9976, 0.8317, 0.014], ["C", 0.0036, 0.3325, 0.0128], ["Si", 0.1662, 0.6664, 0.056], ["Si", 0.3331, 0.9994, 0.056], ["Si", 0.1666, 0.167, 0.0555], ["Si", 0.3338, 0.4996, 0.0555], ["Si", 0.5007, 0.8335, 0.0563], ["Si", 0.4998, 0.3326, 0.0558], ["Si", 0.666, 0.6653, 0.0555], ["Si", 0.8334, 0.9998, 0.0563], ["Si", 0.6672, 0.1668, 0.0563], ["Si", 0.8333, 0.4992, 0.0558], ["Si", 0.9989, 0.8329, 0.0561], ["Si", 0.001, 0.3333, 0.0556], ["C", 0.1667, 0.5, 0.07], ["C", 0.3333, 0.8333, 0.07], ["C", 0.1667, 1.0, 0.07], ["C", 0.3333, 0.3333, 0.07], ["C", 0.5, 0.6667, 0.07], ["C", 0.5, 0.1667, 0.07], ["C", 0.6667, 0.5, 0.07], ["C", 0.8333, 0.8333, 0.07], ["C", 0.6667, 1.0, 0.07], ["C", 0.8333, 0.3333, 0.07], ["C", 0.0, 0.6667, 0.07], ["C", 0.0, 0.1667, 0.07], ["Si", 0.1667, 0.5, 0.1121], ["Si", 0.3333, 0.8333, 0.1121], ["Si", 0.1667, 1.0, 0.1121], ["Si", 0.3333, 0.3333, 0.1121], ["Si", 0.5, 0.6667, 0.1121], ["Si", 0.5, 0.1667, 0.1121], ["Si", 0.6667, 0.5, 0.1121], ["Si", 0.8333, 0.8333, 0.1121], ["Si", 0.6667, 1.0, 0.1121], ["Si", 0.8333, 0.3333, 0.1121], ["Si", 0.0, 0.6667, 0.1121], ["Si", 0.0, 0.1667, 0.1121], ["C", 0.1667, 0.6667, 0.1262], ["C", 0.3333, 0.0, 0.1262], ["C", 0.1667, 0.1667, 0.1262], ["C", 0.3333, 0.5, 0.1262], ["C", 0.5, 0.8333, 0.1262], ["C", 0.5, 0.3333, 0.1262], ["C", 0.6667, 0.6667, 0.1262], ["C", 0.8333, 0.0, 0.1262], ["C", 0.6667, 0.1667, 0.1262], ["C", 0.8333, 0.5, 0.1262], ["C", 0.0, 0.8333, 0.1262], ["C", 0.0, 0.3333, 0.1262], ["Si", 0.1667, 0.6667, 0.1682], ["Si", 0.3333, 0.0, 0.1682], ["Si", 0.1667, 0.1667, 0.1682], ["Si", 0.3333, 0.5, 0.1682], ["Si", 0.5, 0.8333, 0.1682], ["Si", 0.5, 0.3333, 0.1682], ["Si", 0.6667, 0.6667, 0.1682], ["Si", 0.8333, 0.0, 0.1682], ["Si", 0.6667, 0.1667, 0.1682], ["Si", 0.8333, 0.5, 0.1682], ["Si", 0.0, 0.8333, 0.1682], ["Si", 0.0, 0.3333, 0.1682], ["C", 1.0, 0.5, 0.1821], ["C", 0.1667, 0.8333, 0.1821], ["C", 0.0, 0.0, 0.1821], ["C", 0.1667, 0.3333, 0.1821], ["C", 0.3333, 0.6667, 0.1821], ["C", 0.3333, 0.1667, 0.1821], ["C", 0.5, 0.5, 0.1821], ["C", 0.6667, 0.8333, 0.1821], ["C", 0.5, 1.0, 0.1821], ["C", 0.6667, 0.3333, 0.1821], ["C", 0.8333, 0.6667, 0.1821], ["C", 0.8333, 0.1667, 0.1821], ["Si", 1.0, 0.5, 0.2242], ["Si", 0.1667, 0.8333, 0.2242], ["Si", 0.0, 0.0, 0.2242], ["Si", 0.1667, 0.3333, 0.2242], ["Si", 0.3333, 0.6667, 0.2242], ["Si", 0.3333, 0.1667, 0.2242], ["Si", 0.5, 0.5, 0.2242], ["Si", 0.6667, 0.8333, 0.2242], ["Si", 0.5, 1.0, 0.2242], ["Si", 0.6667, 0.3333, 0.2242], ["Si", 0.8333, 0.6667, 0.2242], ["Si", 0.8333, 0.1667, 0.2242], ["C", 0.1667, 0.6667, 0.2383], ["C", 0.3333, 0.0, 0.2383], ["C", 0.1667, 0.1667, 0.2383], ["C", 0.3333, 0.5, 0.2383], ["C", 0.5, 0.8333, 0.2383], ["C", 0.5, 0.3333, 0.2383], ["C", 0.6667, 0.6667, 0.2383], ["C", 0.8333, 0.0, 0.2383], ["C", 0.6667, 0.1667, 0.2383], ["C", 0.8333, 0.5, 0.2383], ["C", 0.0, 0.8333, 0.2383], ["C", 0.0, 0.3333, 0.2383], ["H", 0.1667, 0.6667, 0.2621], ["H", 0.3333, 0.0, 0.2621], ["H", 0.1667, 0.1667, 0.2621], ["H", 0.3333, 0.5, 0.2621], ["H", 0.5, 0.8333, 0.2621], ["H", 0.5, 0.3333, 0.2621], ["H", 0.6667, 0.6667, 0.2621], ["H", 0.8333, 0.0, 0.2621], ["H", 0.6667, 0.1667, 0.2621], ["H", 0.8333, 0.5, 0.2621], ["H", 0.0, 0.8333, 0.2621], ["H", 0.0, 0.3333, 0.2621], ["O", 0.1999, 0.0207, 0.6984], ["N", 0.673, 0.8462, 0.9623], ["N", 0.6042, 0.5502, 0.7102], ["O", 0.2996, 0.4898, 0.7004], ["Ta", 0.2208, 0.8955, 0.7262], ["N", 0.6825, 0.6344, 0.9079], ["Al", 0.8789, 0.5733, 0.7353], ["Al", 0.1502, 0.9985, 0.6618], ["O", 0.1591, 0.4112, 0.8584], ["O", 0.4854, 0.2826, 0.9164], ["O", 0.6909, 0.1817, 0.9157], ["N", 0.8294, 0.1759, 0.6496], ["N", 0.2761, 0.7824, 0.8643], ["O", 0.736, 0.5969, 0.8111], ["Al", 0.7746, 0.5397, 0.8834], ["O", 0.1821, 0.0931, 0.915], ["Al", 0.0031, 0.1908, 0.6637], ["Al", 0.0977, 0.0352, 0.7812], ["N", 0.5451, 0.2727, 0.6937], ["N", 0.9886, 0.0036, 0.6498], ["O", 0.0932, 0.7681, 0.9123], ["O", 0.9871, 0.6181, 0.7705], ["O", 0.8074, 0.3696, 0.8125], ["Al", 0.3009, 0.5154, 0.8844], ["Al", 0.5858, 0.5978, 0.8361], ["O", 0.4938, 0.6804, 0.7469], ["O", 0.2057, 0.9866, 0.7596], ["Al", 0.326, 0.7969, 0.9026], ["Al", 0.3427, 0.7079, 0.8368], ["Ta", 0.7106, 0.2593, 0.7757], ["O", 0.1734, 0.6001, 0.8153], ["N", 0.8371, 0.4634, 0.695], ["O", 0.5356, 0.2807, 0.8007], ["Al", 0.6654, 0.0097, 0.665], ["N", 0.4884, 0.4914, 0.6488], ["O", 0.8312, 0.6457, 0.9631], ["Al", 0.5561, 0.3688, 0.7292], ["O", 0.8232, 0.4962, 0.9189], ["O", 0.6775, 0.857, 0.6476], ["Al", 0.431, 0.0883, 0.6778], ["Ta", 0.8504, 0.0926, 0.7312], ["O", 0.8363, 0.1614, 0.964], ["N", 0.1981, 0.2189, 0.7981], ["O", 0.5126, 0.0018, 0.9645], ["O", 0.3667, 0.9731, 0.9196], ["O", 0.9928, 0.1832, 0.702], ["O", 0.5563, 0.0565, 0.7697], ["Al", 0.331, 0.2928, 0.9377], ["N", 0.8642, 0.2374, 0.7582], ["N", 0.4668, 0.6475, 0.8625], ["O", 0.9704, 0.3136, 0.9181], ["O", 0.5024, 0.8173, 0.9119], ["Al", 0.1429, 0.2565, 0.8351], ["N", 0.6095, 0.4461, 0.8594], ["Al", 0.9836, 0.6489, 0.9422], ["O", 0.1924, 0.3464, 0.9599], ["Al", 0.0929, 0.7468, 0.8706], ["Al", 0.1237, 0.4497, 0.9381], ["O", 0.3366, 0.6532, 0.6466], ["O", 0.6856, 0.3479, 0.6454], ["Ta", 0.4987, 0.8592, 0.7679], ["Al", 0.8309, 0.171, 0.8968], ["O", 0.8043, 0.9929, 0.9071], ["O", 0.321, 0.1317, 0.6475], ["O", 0.3471, 0.6894, 0.9646], ["Al", 0.8346, 0.0003, 0.9475], ["O", 0.7845, 0.8679, 0.7025], ["Ta", 0.3431, 0.4884, 0.7393], ["O", 0.4066, 0.3513, 0.7516], ["O", 0.1383, 0.8253, 0.9641], ["N", 0.6637, 0.3218, 0.9612], ["N", 0.7134, 0.3966, 0.7504], ["N", 0.1795, 0.4606, 0.7602], ["N", 0.5117, 0.0193, 0.6503], ["O", 0.0114, 0.2942, 0.8131], ["O", 0.7468, 0.7952, 0.853], ["O", 0.1412, 0.8346, 0.6473], ["Al", 0.6884, 0.7369, 0.7316], ["O", 0.3251, 0.1497, 0.9628], ["Al", 0.8817, 0.7067, 0.7869], ["Ta", 0.6446, 0.771, 0.891], ["O", 0.3422, 0.3999, 0.9049], ["Al", 0.8268, 0.3302, 0.9408], ["Al", 0.2018, 0.9552, 0.9336], ["O", 0.4732, 0.8037, 0.8066], ["Al", 0.9319, 0.9078, 0.84], ["N", 0.9698, 0.8835, 0.8027], ["Al", 0.3194, 0.4936, 0.6619], ["Al", 0.8214, 0.8423, 0.6661], ["Al", 0.6725, 0.4172, 0.8233], ["Al", 0.5085, 0.8373, 0.9511], ["O", 0.0574, 0.8909, 0.8648], ["N", 0.9376, 0.5654, 0.8607], ["N", 0.822, 0.6695, 0.6528], ["Al", 0.4428, 0.3362, 0.8814], ["O", 0.4986, 0.4663, 0.9613], ["O", 0.855, 0.2575, 0.8628], ["Ta", 0.9806, 0.4218, 0.8419], ["N", 0.0517, 0.7192, 0.7111], ["O", 0.696, 0.9084, 0.7518], ["O", 0.2881, 0.225, 0.859], ["Ta", 0.6261, 0.4758, 0.6737], ["Al", 0.7336, 0.2738, 0.6792], ["Al", 0.1488, 0.6078, 0.7765], ["O", 0.0191, 0.5228, 0.6454], ["O", 0.9852, 0.9986, 0.9632], ["Al", 0.1427, 0.0746, 0.8771], ["O", 0.0115, 0.0923, 0.8546], ["N", 0.1659, 0.3314, 0.6473], ["Al", 0.0631, 0.272, 0.7771], ["N", 0.0035, 0.4981, 0.9604], ["O", 0.3999, 0.9606, 0.7079], ["O", 0.0036, 0.0974, 0.7566], ["O", 0.8149, 0.6978, 0.7497], ["O", 0.4522, 0.4936, 0.8096], ["Al", 0.6665, 0.4928, 0.9417], ["Ta", 0.9721, 0.6254, 0.6733], ["Al", 0.3952, 0.3246, 0.7938], ["O", 0.2325, 0.587, 0.9116], ["O", 0.7071, 0.1055, 0.7006], ["O", 0.2941, 0.7729, 0.7574], ["Al", 0.5292, 0.149, 0.9352]]}, "definitions": "The barrier for holes is the channel's valence edge less the insulator's, and that for electrons is the insulator's conduction edge less the channel's. By our own rule, the glass's valence edge passes over one filled level for every 20 anions, which in oxides usually puts it 0.2 to 0.7 eV under the highest, and with nitrogen can put it further. Its conduction edge passes over up to as many empty levels that are spread over fewer than ten atoms.", "run_times": ["r²SCAN and HSE06 on the channel's crystal (8 atoms): 8 s on 16 vCPUs (Intel Xeon).", "melt, quench and vibrations of the glass with PET-MAD, 6 runs (124 atoms): 1,447 to 2,969 s each on 4 vCPUs (AMD EPYC, Intel Xeon).", "r²SCAN relaxation of the glass in the DFT code, 6 runs (124 atoms): 141 to 266 s each on 16 vCPUs (AMD EPYC, Intel Xeon).", "levels of the glass in the DFT code, once with HSE06 and twice with dielectric-dependent PBE0, 6 runs (124 atoms): 169 to 271 s each on 16 vCPUs (AMD EPYC).", "melt and quench of the insulator on the channel with PET-MAD, 10 runs (290 atoms): 763 to 2,553 s each on 16 vCPUs (AMD EPYC, Intel Xeon).", "r²SCAN relaxation of the stack in the DFT code, 10 runs (386 atoms): 167 to 504 s each on 16 vCPUs (AMD EPYC, Intel Xeon)."]}